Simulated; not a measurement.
{"material": "amorphous SiO₂/largely crystalline HfO₂ with an oxide layer of Lu, at 3.6×10¹⁴ cations/cm²", "family": "thinner and thicker dipole layers between amorphous silica and largely crystalline hafnia", "design": {"dopant": "Lu", "codopant": null, "share": 50, "cations": 4}, "added_cations_1e14_per_cm2": {"Lu": 3.63}, "method": "Learned potentials made this structure. NEP89 quenched the two films, and PET-MAD relaxed them, and then, with every mass set to 25 u, melted the middle of the stack at 5000 K, held it at 3200 K for 4.5 ps, cooled it to 1400 K in 9 ps and then to 100 K, and relaxed it. r²SCAN at 500 eV (PAW, Γ point, dipole correction) then relaxed it for up to 12 steps, towards 0.12 eV/Å. Atoms tagged 0 stayed where the potentials put them, and those tagged 2 moved as one body. The undoped stacks' and crystalline oxides' values were calculated beforehand in the DFT code, with the same PAW files. A threshold shift is the vacuum step of a blank, which is the same stack with a layer of HfO₂, less this stack's. The blank's layer has as many cations as this one. What HSE06 adds to the blank is taken from a blank with eight. No cell was tested for whether bonds still join the silica to the hafnia.", "check_against_measurements": "At this dose the method failed its check. With La, Al and Y, mean shifts from the blank were 0.165 V off, where predicting no shift gives 0.166, though the three came out in the measured order. From the stack with no layer, which wasn't the check's zero, they were 0.05 V off. The measured values were interpolated or scaled from other doses, and the other elements and quantities are unchecked at this one. No measured shift was compared for Lu.", "limits": "There is no silicon channel, gate metal or fixed charge, and the layer was put at the interface by hand. The potentials have no explicit long-range electrostatics. PET-MAD's energies favour large dipoles more than r²SCAN's do, so it probably exaggerates differences between layers. The slab's free faces can set its gap. The melt's height is fixed by an assumed volume for each oxide, which the added thickness mostly repeats.", "note": "This is one small glass. Its step scatters from glass to glass by 0.6 to 1.2 V, depending on the layer, so only the mean of many is a prediction. A state's shares are as the DFT code divides it among the atoms, and another division would give other shares.", "zero_of_the_shifts": "The blank only adds HfO₂ to HfO₂, which should shift nothing, yet its vacuum step lies 0.21 ± 0.05 V from that of the stack with no layer, for an unknown cause. So the zero of these shifts is unsure by about that much, and those from the blank were mostly more negative than the measured ones. This layer's mean shift is negative from the blank and positive from the stack with no layer, so the calculation doesn't show which way it moves a threshold.", "threshold_shift_of_all_cells_V": {"mean": -0.047, "standard_error": 0.087, "cells": 128, "mean_from_the_stack_with_no_layer": 0.166}, "r2SCAN": {"vacuum_step_hafnia_less_silica_eV": -1.161, "slab_gap_eV": 4.109, "highest_filled_state_shares": {"Si": 0.0, "O": 0.94, "Hf": 0.05, "Lu": 0.0}, "lowest_empty_state_shares": {"Si": 0.06, "O": 0.43, "Hf": 0.49, "Lu": 0.02}, "threshold_shift_V": -0.495, "largest_force_left_eV_per_angstrom": 0.229, "dopants": {"Lu": {"effective_coordination_number": 4.27, "oxygen_bond_angstrom": 2.16, "share_of_its_oxygens_on_Si": 0.8, "share_of_its_oxygens_on_Hf": 0.33}}, "Si_O_Si_bridges": 36, "oxygens_on_one_Si": 23, "O_O_bonds": 0}, "structure_from_the_learned_potentials": {"cell_angstrom": [10.5, 10.5, 28.0], "elements": "Si O O Si O O Si O O O O O O O O O O O Si Si O Si O O O O Si Si O O Si O O Si Si O Si O Si Si O O O O Si Si O O O O O O O Si Si O O O Si Si Si O O Si O O O Si O O O Si O O O O Hf O O O O Hf O O O O Hf O O O O O O Hf O Hf O O Hf O O O O Hf Hf Hf Hf Hf O Hf Hf Hf Hf O Hf Hf Hf O Hf O O O O Hf O Hf O O O O O O O O O O Hf O O Hf O Hf O O O Lu Lu O O O O Lu Lu O", "tags": "0010011010001101100100001001101110110010011110000110110111001001011101011112112111121122221212222122122211212111212211221112211122121222112221121111111111", "positions_angstrom": [[9.808, 4.388, 6.157], [6.827, 3.411, 7.95], [9.385, 5.072, 14.663], [0.954, 9.727, 6.604], [6.502, 7.398, 5.608], [5.264, 5.843, 9.485], [2.99, 4.458, 9.368], [2.878, 5.903, 8.512], [8.124, 7.391, 9.969], [0.759, 0.532, 5.618], [5.803, 4.938, 6.16], [9.678, 7.114, 7.612], [4.951, 3.658, 13.001], [6.135, 3.842, 10.581], [9.866, 4.404, 7.771], [3.752, 8.201, 9.917], [0.332, 7.465, 12.158], [4.779, 7.23, 7.445], [6.358, 0.833, 6.592], [9.456, 1.697, 10.964], [8.28, 4.0, 5.762], [10.03, 7.358, 6.049], [0.396, 3.266, 5.664], [7.738, 0.859, 7.491], [9.631, 3.132, 10.138], [0.888, 8.255, 5.923], [6.811, 3.658, 6.354], [1.26, 8.318, 13.201], [4.949, 7.281, 12.121], [4.859, 0.7, 7.308], [10.469, 4.195, 9.286], [2.483, 6.411, 11.204], [6.872, 6.419, 14.329], [3.263, 0.778, 7.742], [5.763, 4.215, 9.017], [3.374, 3.955, 10.935], [3.914, 7.117, 8.788], [10.159, 9.804, 7.626], [8.261, 9.327, 15.768], [6.037, 6.415, 6.803], [4.265, 3.652, 8.769], [0.977, 4.971, 12.76], [0.38, 1.423, 11.752], [1.564, 3.682, 9.22], [3.78, 2.991, 13.976], [0.844, 1.93, 6.469], [7.196, 6.24, 7.962], [6.655, 10.052, 5.611], [10.175, 5.834, 5.482], [4.578, 1.682, 11.358], [0.144, 5.552, 10.208], [2.39, 1.992, 7.032], [2.65, 8.72, 12.377], [4.854, 3.22, 11.443], [7.415, 8.677, 6.005], [0.571, 9.613, 13.859], [8.247, 1.734, 12.011], [2.996, 0.882, 9.3], [9.21, 0.554, 8.138], [8.287, 7.394, 8.38], [4.184, 0.27, 15.363], [6.299, 2.237, 5.747], [8.869, 8.301, 5.361], [3.514, 7.656, 11.504], [10.222, 1.77, 7.669], [7.896, 5.184, 12.379], [5.176, 9.519, 14.99], [0.9, 6.042, 11.576], [7.6, 8.695, 7.648], [9.157, 0.605, 9.752], [2.43, 9.941, 7.272], [7.902, 5.153, 13.969], [6.284, 5.399, 18.943], [7.819, 10.315, 17.049], [4.55, 0.481, 16.968], [6.265, 9.071, 22.628], [4.083, 1.738, 18.567], [1.458, 8.108, 17.631], [2.767, 9.074, 22.63], [9.764, 0.188, 19.02], [6.26, 0.427, 18.982], [8.225, 1.322, 18.447], [7.886, 10.049, 14.417], [4.512, 6.668, 20.625], [8.055, 5.151, 17.044], [9.646, 8.598, 16.044], [4.51, 2.67, 22.202], [9.764, 6.632, 22.587], [1.014, 9.393, 20.816], [2.764, 3.819, 22.639], [5.208, 5.88, 16.513], [6.261, 1.377, 22.572], [4.663, 1.752, 14.735], [2.764, 0.008, 21.096], [1.006, 1.422, 20.617], [6.266, 0.008, 21.1], [4.51, 1.418, 20.616], [9.718, 5.895, 19.009], [9.765, 0.012, 21.102], [9.765, 9.076, 22.634], [6.375, 7.965, 18.791], [4.515, 9.391, 20.811], [8.014, 1.421, 20.62], [4.516, 7.924, 22.206], [0.991, 1.27, 18.378], [6.357, 4.126, 16.656], [1.011, 2.67, 22.207], [9.43, 3.503, 16.132], [6.259, 3.819, 22.629], [1.082, 6.358, 18.331], [7.893, 6.528, 18.484], [1.328, 5.047, 14.751], [8.017, 7.924, 22.207], [4.448, 8.144, 17.107], [6.262, 5.259, 21.105], [2.762, 5.26, 21.112], [4.666, 6.632, 18.433], [9.88, 2.596, 17.993], [1.014, 7.926, 22.212], [9.762, 1.38, 22.577], [0.735, 5.44, 16.655], [2.698, 0.199, 19.016], [1.647, 7.382, 14.524], [9.764, 5.262, 21.113], [8.017, 6.67, 20.624], [5.943, 9.517, 17.562], [7.096, 8.16, 16.272], [7.607, 2.537, 16.944], [8.015, 4.144, 20.819], [8.018, 9.393, 20.814], [2.912, 5.722, 18.887], [2.764, 6.631, 22.583], [2.669, 10.387, 15.104], [2.76, 1.377, 22.567], [1.013, 4.146, 20.824], [6.267, 6.628, 22.577], [1.098, 9.106, 15.964], [0.695, 0.459, 16.557], [4.509, 4.141, 20.814], [8.012, 2.673, 22.206], [9.761, 3.821, 22.639], [5.504, 7.465, 15.235], [2.41, 2.658, 18.259], [1.01, 6.673, 20.629], [0.798, 3.217, 15.315], [7.466, 1.566, 13.874], [6.728, 6.378, 11.185], [9.242, 1.988, 14.81], [5.132, 3.205, 17.815], [2.56, 2.21, 13.247], [7.146, 3.829, 14.716], [2.424, 1.795, 11.016], [0.749, 1.336, 14.167], [3.224, 4.276, 14.796]]}, "structure_after_r2SCAN": {"cell_angstrom": [10.5, 10.5, 28.0], "elements": "Si O O Si O O Si O O O O O O O O O O O Si Si O Si O O O O Si Si O O Si O O Si Si O Si O Si Si O O O O Si Si O O O O O O O Si Si O O O Si Si Si O O Si O O O Si O O O Si O O O O Hf O O O O Hf O O O O Hf O O O O O O Hf O Hf O O Hf O O O O Hf Hf Hf Hf Hf O Hf Hf Hf Hf O Hf Hf Hf O Hf O O O O Hf O Hf O O O O O O O O O O Hf O O Hf O Hf O O O Lu Lu O O O O Lu Lu O", "tags": "0010011010001101100100001001101110110010011110000110110111001001011101011112112111121122221212222122122211212111212211221112211122121222112221121111111111", "positions_angstrom": [[9.808, 4.388, 6.157], [6.827, 3.411, 7.95], [9.22, 5.455, 14.333], [0.954, 9.727, 6.604], [6.502, 7.398, 5.608], [5.294, 5.847, 9.559], [2.942, 4.412, 9.297], [2.878, 5.903, 8.512], [8.124, 7.514, 9.956], [0.759, 0.532, 5.618], [5.803, 4.938, 6.16], [9.678, 7.114, 7.612], [4.696, 4.02, 12.905], [6.054, 3.668, 10.57], [9.866, 4.404, 7.771], [3.886, 8.224, 9.925], [0.091, 7.671, 11.857], [4.779, 7.23, 7.445], [6.358, 0.833, 6.592], [9.327, 1.766, 10.881], [8.28, 4.0, 5.762], [10.03, 7.358, 6.049], [0.396, 3.266, 5.664], [7.738, 0.859, 7.491], [9.528, 3.206, 10.095], [0.888, 8.255, 5.923], [6.811, 3.658, 6.354], [0.956, 8.624, 12.864], [4.556, 7.728, 12.494], [4.859, 0.7, 7.308], [10.437, 4.224, 9.264], [2.366, 6.642, 11.181], [6.825, 6.843, 13.634], [3.263, 0.778, 7.742], [5.771, 4.193, 9.062], [3.261, 3.968, 10.864], [3.914, 7.117, 8.788], [10.159, 9.804, 7.626], [8.181, 9.422, 15.47], [6.037, 6.415, 6.803], [4.265, 3.652, 8.769], [0.774, 5.156, 12.541], [0.242, 1.536, 11.673], [1.506, 3.669, 9.144], [3.504, 3.339, 13.844], [0.844, 1.93, 6.469], [7.196, 6.24, 7.962], [6.655, 10.052, 5.611], [10.175, 5.834, 5.482], [4.466, 1.754, 11.614], [0.124, 5.66, 10.02], [2.39, 1.992, 7.032], [2.285, 9.124, 11.961], [4.733, 3.302, 11.457], [7.415, 8.677, 6.005], [0.266, 9.881, 13.571], [8.057, 1.723, 11.844], [3.046, 0.9, 9.307], [9.21, 0.554, 8.138], [8.287, 7.394, 8.38], [4.006, 0.592, 15.004], [6.299, 2.237, 5.747], [8.869, 8.301, 5.361], [3.293, 7.941, 11.489], [10.222, 1.77, 7.669], [7.837, 5.288, 11.981], [5.283, 10.085, 14.684], [0.756, 6.244, 11.4], [7.6, 8.695, 7.648], [9.132, 0.6, 9.736], [2.43, 9.941, 7.272], [7.787, 5.458, 13.574], [5.922, 5.843, 18.364], [7.598, 10.605, 16.524], [4.191, 0.751, 16.623], [5.924, 9.534, 22.122], [3.736, 2.134, 18.084], [1.562, 8.542, 17.288], [2.426, 9.537, 22.124], [9.457, 0.555, 18.52], [5.973, 0.794, 18.469], [7.883, 1.648, 17.969], [7.913, 9.917, 13.986], [4.17, 7.132, 20.12], [7.786, 5.442, 16.684], [9.567, 8.804, 15.962], [4.169, 3.134, 21.696], [9.422, 7.096, 22.081], [0.672, 9.856, 20.311], [2.422, 4.282, 22.134], [5.005, 6.266, 15.831], [5.92, 1.841, 22.067], [4.421, 2.122, 14.545], [2.423, 0.471, 20.591], [0.665, 1.886, 20.111], [5.924, 0.472, 20.594], [4.168, 1.881, 20.11], [9.383, 6.437, 18.516], [9.424, 0.476, 20.597], [9.424, 9.539, 22.129], [5.938, 8.373, 18.324], [4.173, 9.854, 20.305], [7.673, 1.885, 20.115], [4.174, 8.388, 21.701], [0.66, 1.699, 17.884], [6.02, 4.525, 16.297], [0.67, 3.134, 21.701], [8.958, 3.786, 15.681], [5.917, 4.282, 22.124], [0.81, 6.887, 17.949], [7.584, 6.991, 17.905], [1.061, 5.311, 14.531], [7.675, 8.388, 21.702], [4.252, 8.486, 16.39], [5.921, 5.722, 20.6], [2.421, 5.723, 20.606], [4.323, 7.05, 17.854], [9.488, 2.95, 17.523], [0.673, 8.39, 21.706], [9.42, 1.843, 22.072], [0.532, 5.972, 16.302], [2.325, 0.631, 18.542], [1.456, 7.713, 14.153], [9.422, 5.726, 20.607], [7.676, 7.134, 20.119], [5.702, 9.866, 17.026], [6.99, 8.297, 15.944], [7.161, 2.827, 16.512], [7.673, 4.608, 20.314], [7.677, 9.857, 20.309], [2.606, 6.116, 18.423], [2.423, 7.095, 22.077], [2.598, 10.494, 14.618], [2.418, 1.84, 22.062], [0.672, 4.609, 20.319], [5.926, 7.092, 22.072], [1.03, 9.375, 15.596], [0.57, 0.771, 16.078], [4.168, 4.605, 20.309], [7.671, 3.136, 21.701], [9.42, 4.285, 22.133], [5.329, 7.832, 14.61], [2.076, 3.065, 17.727], [0.668, 7.137, 20.123], [0.387, 3.529, 15.06], [7.171, 1.365, 13.636], [6.669, 6.757, 11.226], [8.866, 2.128, 14.519], [4.742, 3.646, 17.413], [2.287, 2.532, 13.149], [7.023, 4.255, 14.42], [2.35, 1.734, 11.044], [0.422, 1.63, 13.962], [2.94, 4.563, 14.71]]}, "run_times": ["melt and quench of 2 cells with the learned potential PET-MAD, 64 runs (154 atoms): 1,735 to 4,875 s each on 4 vCPUs (AMD EPYC, Intel Xeon).", "r²SCAN relaxation, 128 runs (154 atoms): 93 to 988 s each on 16 vCPUs (AMD EPYC, Intel Xeon).", "HSE06 single point, 4 runs (154 atoms): 385 to 633 s each on 16 vCPUs (AMD EPYC, Intel Xeon)."]}